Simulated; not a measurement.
{"formula": "Sc5Ru4Hg", "space_group": "P4/mmm", "property": "Mössbauer parameters", "of": {"nucleus": "99Ru"}, "method": {"name": "r²SCAN", "program": "dft", "known_error": "In our tests its isomer shifts missed 11 measured ones by 0.06 mm/s on average, of a range of 1.9."}, "notes": ["The parameters are for atoms at rest. Velocities are for the γ ray of 89.4 keV. The coupling is eQVzz, for the excited level's tabulated quadrupole moment Q of +231 mb (Stone, IAEA, INDC(NDS)-0833, 2021). A site's number counts its element's sites in the structure's order.", "The isomer shift is against Ru metal, from the density at the nucleus by a straight line that is fitted to the measured shifts of 11 sites. Four of those are complex ions, which we calculated in salts of our own choice. We haven't compared this nucleus's calculated couplings with measured ones.", "Spin–orbit coupling is left out, which can move the gradients at and beside Hg. In our tests it moved some heavy elements' by next to nothing, and Bi's in Bi₂Se₃ by over half."], "values": {"sites": {"Ru1": {"isomer_shift_mm_per_s": -0.14, "quadrupole_coupling_mm_per_s": -0.05, "Vzz_1e21_V_per_m2": -0.68, "asymmetry": 0, "Vzz_axis": "along c"}, "Ru2": {"isomer_shift_mm_per_s": -0.07, "quadrupole_coupling_mm_per_s": 0.31, "Vzz_1e21_V_per_m2": 4.0, "asymmetry": 0, "Vzz_axis": "along c"}}, "mean_isomer_shift_mm_per_s": -0.1}, "structure": {"cell": {"a": 3.228, "c": 16.613}, "sites": [["Sc", "1a", 0, 0, 0], ["Sc", "2g", 0, 0, 0.1892], ["Sc", "2g", 0, 0, 0.3767], ["Ru", "2h", 0.5, 0.5, 0.0965], ["Ru", "2h", 0.5, 0.5, 0.2897], ["Hg", "1d", 0.5, 0.5, 0.5]], "relaxed_in": "r²SCAN", "starting_structure": "a calculated one from the Open Quantum Materials Database"}, "ground_state": {"method": "r²SCAN", "program": "dft", "energy_above_hull_meV_per_atom": 2, "magnetic_order": "none"}, "notes_on_the_results": {"notes": ["At Ru1, a coarser mesh of k-points changes the quadrupole coupling by 0.01 mm/s.", "By Löwdin's projections, Ru1's d orbitals hold 7.62 electrons, and dxy + dx²−y² − (dxz + dyz)/2 − dz² is 0.00, with z along the axis of Vzz; Ru2's d orbitals hold 7.60 electrons, and dxy + dx²−y² − (dxz + dyz)/2 − dz² is −0.04, with z along the axis of Vzz. These counts move charge from anions to cations, so they compare only between sites with like neighbours, and to about 0.03 electron. A positive imbalance makes Vzz more positive, but uneven p orbitals, which aren't counted, often outweigh it."]}, "run_times": {"this_property": ["r²SCAN single point with electric field gradients, 2 runs (10 atoms): 12 s (1,176 k-points) and 23 s (2,352 k-points) on 16 vCPUs (Intel Xeon).", "r²SCAN single point (10 atoms, 484 k-points): 31 s on 4 vCPUs (Intel Xeon).", "Together these used 11 vCPU-minutes."]}}